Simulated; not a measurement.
{"formula": "LaI3", "space_group": "Cmcm", "property": "electric field gradients and quadrupole couplings", "method": {"name": "r²SCAN+rVV10", "program": "dft", "known_error": "In our tests on 74 crystals, 83 quadrupole couplings of various elements lay typically 10% from the measured ones, and within 25% four times in five, though small ones can be far off."}, "notes": ["The gradients are for atoms at rest. Vzz is the tensor's principal value of largest size. A coupling is the size of eQVzz/h, for the isotope's tabulated quadrupole moment Q (Stone, IAEA, INDC(NDS)-0833, 2021). A site's number counts its element's sites in the structure's order.", "Spin–orbit coupling is left out, which can move the gradients at and beside I. In our tests it moved some heavy elements' by next to nothing, and Bi's in Bi₂Se₃ by over half.", "The remaining notes are on the crystal's structure and ground state.", "The gap of a halide in r²SCAN+rVV10 is typically 25 to 35% too narrow, by our tests.", "With spin–orbit coupling a gap in r²SCAN+rVV10 is usually too narrow, so it needn't be nearer the real one than the gap without."], "values": {"sites": {"La": {"Vzz_1e21_V_per_m2": -4.82, "asymmetry": 0.02, "isotope": "139La", "quadrupole_coupling_size_MHz": 24.0, "highest_NQR_line_MHz": 5.14}, "I1": {"Vzz_1e21_V_per_m2": -20.2, "asymmetry": 0.12, "Vzz_axis": "along c", "isotope": "127I", "quadrupole_coupling_size_MHz": 336, "highest_NQR_line_MHz": 101}, "I2": {"Vzz_1e21_V_per_m2": -9.65, "asymmetry": 0.7, "Vzz_axis": "at 75° to its shortest bond (to La)", "isotope": "127I", "quadrupole_coupling_size_MHz": 160, "highest_NQR_line_MHz": 44.6}}}, "structure": {"cell": {"a": 4.43, "b": 14.004, "c": 10.072}, "sites": [["La", "4c", 0, 0.243, 0.25], ["I", "4c", 0, 0.5789, 0.25], ["I", "8f", 0, 0.144, 0.5645]], "relaxed_in": "r²SCAN+rVV10", "starting_structure": "a calculated one from the Materials Project"}, "ground_state": {"method": "r²SCAN+rVV10", "program": "dft", "energy_above_hull_meV_per_atom": 0, "magnetic_order": "none"}, "notes_on_the_results": {"notes": ["By Löwdin's projections, I1's p orbital along the axis of Vzz holds 1.87 electrons, and the two across it 1.72 each on average; I2's p orbital along the axis of Vzz holds 1.81 electrons, and the two across it 1.73 each on average. These counts move charge from anions to cations, so they compare only between sites with like neighbours, and to about 0.03 electron. In our tests an imbalance of under 0.2 electron followed the gradient poorly."]}, "run_times": {"this_property": ["r²SCAN+rVV10 single point with electric field gradients (8 atoms, 144 k-points): 22 s on 4 vCPUs (AMD EPYC).", "r²SCAN+rVV10 single point (8 atoms, 144 k-points): 25 s on 4 vCPUs (AMD EPYC).", "Together these used 3.1 vCPU-minutes."]}}